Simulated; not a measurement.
{"property": "nucleation of a metal on a surface: a small cluster, flat against heaped", "metal": "W", "atoms": 3, "substrate": "bare monoclinic WO₃(001)", "series": ["W clusters on bare monoclinic WO₃(001), by the number of atoms", "Clusters of 3 atoms on bare monoclinic WO₃(001), by the metal", "Clusters of 3 W atoms, by the substrate"], "slab": "The slab was cut from the bulk crystal, with 4 layers of octahedra, of which the lowest 2 are held. Half of the outer W keep their upright O. Its back is bare and relaxed. Its cell has 128 atoms. The crystal's relaxed lattice is up to 2.5% from the measured one (Acta Cryst. B 25, 1420), and the slab's W planes lie 3 to 4% further apart than in that relaxed crystal. A metal can give electrons to this oxide's low empty band. Its energies would then depend more on the cell, the k-mesh and any self-trapping, which weren't tested here.", "method": "Plane-wave PAW DFT, with a dipole correction, a 2×2 k-mesh and 0.03 eV of Gaussian smearing, from which the energies are extrapolated to none. r²SCAN+rVV10 (cutoff 570 eV) chose the structures. PBEsol (510 eV) and rev-vdW-DF2 (510 eV) relaxed those again wherever they give a value, with no wider search. All are on r²SCAN+rVV10's lattice. In the DFT code each final energy had a search for lower electronic states with collinear spins, which doesn't try every magnetic order. There is no spin–orbit, zero-point or thermal term, and no vibrations were calculated. The free atom is in each method's lowest state, which needn't be the real atom's.", "search": "The learned potentials PET-MAD-S v1.6.0 and PET-OMat-S v1.0.0 (with D3) and a third one relaxed 454 random, grown and altered starts, some of them as deep as the lone adatom, and any that split or came within 4.3 Å of its periodic image was dropped. r²SCAN+rVV10 at 450 eV on a 1×1 k-mesh shifted off Γ began to relax 35 of their low structures, and went on with 10, of which 4 had the full settings. A potential also chose some of the relaxations' steps, but every structure here ends on DFT's own forces (at most 0.06 eV/Å, or 0.08 in the other relaxed methods). The flat cluster was relaxed from a structure that another search had found.", "definitions": "A cluster is heaped if an atom sits on top of others, or stands over 1.2 Å above one and clearly further from the slab, so an upright one counts. Any other is called flat, and can be tilted, puckered or even three-dimensional. Either may be a saddle. One under which a bond of the slab has parted counts apart, as reacted. Reactions, alloying and defects weren't searched for. But for their difference, the energies are of the lower of flat and heaped, and a positive binding is a gain.", "known_errors": "This method missed our own marks against measurements. In r²SCAN+rVV10, dimers' binding on metals had a median error of 47% (0.09 eV; always guessing the measured median gives 34%), too strong in 6 of 14, with the right sign in 10 of 11 changes over 0.1 eV. Lone atoms' binding, nearly all on metals, had a median error of 26% (0.53 eV; always guessing the measured median gives 15%), too strong in 21 of 26, with the right sign in 48 of 62 changes over 0.1 eV. Whether the flat cluster of six is the lower gave the observed wetting in 50 of 59 pairs, and wrongly said 'wets' in 9 and 'does not wet' in 0, while guessing that metals alone are wetted gets 50. No nitride, silica or passivated face was among these. A search of twice the effort from another seed, on 25 random pairs of this sort, ended over 0.1 eV lower for 8 of 129 structures and as much higher for 1 (by at most 1.2 eV, or 11% of that one's binding against free atoms). It found 6 forms that the first hadn't, and missed 3. With a denser mesh (and a metal one layer thicker) or a wider sheet, the binding per atom of 12 clusters of four against free atoms moved by at most 0.09 eV (2%). Heaped less flat moved by at most 0.11 eV (10% of its mean size), but for one case whose new search missed the lowest heap, by 2.0 eV.", "doubts": ["Some of these results are doubtful; see the notes after them."], "note": "Its flat form's atoms differ in height by 1.0 Å, so that form isn't a level layer.", "energies_eV": {"heaped less flat, for the whole cluster (positive if flat is lower)": {"r²SCAN+rVV10": -0.12, "PBEsol": 0.35}, "binding per atom, against lone adatoms": {"r²SCAN+rVV10": -0.53, "PBEsol": -0.45, "rev-vdW-DF2": -0.35}, "binding of the last atom, against a lone adatom": {"r²SCAN+rVV10": -0.31, "PBEsol": -0.37, "rev-vdW-DF2": -0.37}, "energy per atom over the bulk metal": {"r²SCAN+rVV10": 2.36, "PBEsol": 2.06, "rev-vdW-DF2": 2.22}, "binding per atom, against free atoms": {"r²SCAN+rVV10": 6.0, "PBEsol": 7.09, "rev-vdW-DF2": 6.51}}, "agreement_on_the_sign": {"heaped less flat, for the whole cluster (positive if flat is lower)": "the methods disagree", "binding per atom, against lone adatoms": "all 3 methods agree"}, "changes_of_form": ["In rev-vdW-DF2 the flat cluster reacted with the surface.", "Of the flat structures that r²SCAN+rVV10 followed, 5 reacted with the surface. So the one that is given may be barely stable, or a saddle."], "reacted_over_the_lowest_intact_in_r²SCAN+rVV10_eV": -1.24, "structures_in_r²SCAN+rVV10": {"surface_cell_ang": [[10.42, 0.0], [-0.04, 10.42]], "flat": {"shape": "planar", "raised_atoms": 0, "distances_between_neighbours_ang": [2.42, 2.79, 2.8], "each_atom's_nearest_in_the_slab_ang": ["O 1.94, O 1.98, O 2.07", "O 1.90, O 1.92", "O 1.95, O 2.02, O 2.03, O 2.06, O 2.17"], "heights_over_the_clean_slab's_highest_atom_but_H_ang": [-0.42, 0.1, -0.89], "largest_move_of_a_slab_atom_but_H_ang": 1.57, "bader_charge_e": 4.17, "atoms'_Hirshfeld_moments_muB": [0.1, -0.1, 0.3], "moment_of_the_cell_muB": 0.5, "work_function_eV": 4.42, "binding_within_the_cluster_lifted_off_and_frozen_eV": 6.08, "binding_of_that_frozen_cluster_to_the_slab_eV": 11.79, "distance_to_its_periodic_image_ang": 8.1, "atoms_from_its_middle_ang": ["W 1.23 -0.82 -0.01", "W -1.14 -0.78 0.50", "W -0.09 1.60 -0.49"], "nearest_slab_atoms_ang": ["O -1.91 -2.48 0.16", "O -1.74 1.04 0.38", "O 1.85 1.02 -0.10", "O 1.42 -1.50 -1.87", "O 0.78 1.31 -2.28", "O -1.33 3.09 -1.11", "O 1.96 -2.74 0.19", "O 1.10 3.37 -0.94", "W -0.29 -0.45 -2.11", "W -2.66 1.83 -1.83", "W 2.59 2.11 -1.81", "W 2.64 -3.12 -1.48", "O -1.00 -2.28 -2.23", "O -2.17 0.13 -2.35", "O 4.03 -1.79 -1.26", "W -0.06 4.65 -1.86", "W -2.52 -3.07 -1.59"]}, "heaped": {"shape": "planar", "raised_atoms": 1, "distances_between_neighbours_ang": [2.4, 2.41, 2.78], "each_atom's_nearest_in_the_slab_ang": ["O 1.98, O 2.03, O 2.06, O 2.08", "O 1.88", "O 2.02, O 2.06, O 2.09, O 2.25"], "heights_over_the_clean_slab's_highest_atom_but_H_ang": [-1.51, 0.44, -1.22], "largest_move_of_a_slab_atom_but_H_ang": 0.8, "bader_charge_e": 3.41, "atoms'_Hirshfeld_moments_muB": [0.0, 0.2, 0.6], "moment_of_the_cell_muB": 1.5, "work_function_eV": 4.33, "binding_within_the_cluster_lifted_off_and_frozen_eV": 7.0, "binding_of_that_frozen_cluster_to_the_slab_eV": 10.99, "distance_to_its_periodic_image_ang": 8.4, "atoms_from_its_middle_ang": ["W -1.01 0.88 -0.75", "W 0.31 0.42 1.20", "W 0.70 -1.30 -0.45"], "nearest_slab_atoms_ang": ["O 1.67 1.69 0.92", "O -2.75 -0.06 -0.80", "O 0.53 0.12 -1.89", "O 0.05 2.55 -1.20", "O 0.95 -3.20 0.29", "O -2.38 2.45 -0.79", "O 2.45 -2.11 -1.25", "O -0.16 -2.76 -1.94", "W -1.60 -1.46 -1.71", "W 1.73 1.41 -0.97", "W 1.34 -3.89 -1.36", "O 3.17 0.26 -1.17", "W -4.11 1.41 -1.13", "W -1.30 3.92 -1.63", "O -1.66 -1.01 -3.41"]}, "reacted": {"shape": "planar", "distances_between_neighbours_ang": [2.47, 2.89, 3.07], "each_atom's_nearest_in_the_slab_ang": ["O 2.03, O 2.03, O 2.04, O 2.09, O 2.17", "O 1.91, O 1.98, O 1.99, O 2.00", "O 1.96, O 2.01"], "heights_over_the_clean_slab's_highest_atom_but_H_ang": [-2.9, -1.4, -0.57], "slab_bonds_parted": {"O–W": 1}, "largest_move_of_a_slab_atom_but_H_ang": 2.5, "bader_charge_e": 4.67, "atoms'_Hirshfeld_moments_muB": [0.0, 0.1, 0.0], "moment_of_the_cell_muB": 1.5, "work_function_eV": 4.84, "distance_to_its_periodic_image_ang": 8.2, "atoms_from_its_middle_ang": ["W -0.36 1.23 -1.28", "W 1.32 -0.86 0.22", "W -0.95 -0.38 1.05"], "nearest_slab_atoms_ang": ["O 1.94 -2.50 0.98", "O -1.51 -2.22 0.66", "O 1.49 0.39 -1.30", "O 2.48 0.60 0.91", "O 0.70 -2.14 -1.18", "O -2.08 1.16 1.69", "O -1.75 1.91 -2.59", "O -0.49 -0.24 -2.68", "O -1.40 2.82 -0.39", "O 1.01 2.65 -0.39", "W -1.05 -1.32 -1.24", "W -2.72 1.33 -0.03", "O -2.87 -0.32 -1.25", "O 4.01 -1.92 -0.34", "W 2.74 -3.47 -0.49", "W 2.94 1.63 -0.56", "W -0.01 4.29 -0.70", "O 1.24 1.01 -4.15", "O -0.11 4.32 -2.42", "O -4.27 0.17 0.55"]}}, "lone_adatom": {"binding_against_the_free_atom_eV": {"r²SCAN+rVV10": 6.52, "PBEsol": 7.53, "rev-vdW-DF2": 6.86}, "in_r²SCAN+rVV10": {"each_atom's_nearest_in_the_slab_ang": ["O 1.94, O 1.95, O 1.96, O 2.02, O 2.02"], "heights_over_the_clean_slab's_highest_atom_but_H_ang": [-1.2], "largest_move_of_a_slab_atom_but_H_ang": 0.62, "bader_charge_e": 2.19, "atoms'_Hirshfeld_moments_muB": [0.8], "moment_of_the_cell_muB": 1.5, "work_function_eV": 5.35}}, "free_atom's_unpaired_electrons": {"r²SCAN+rVV10": 6.0, "PBEsol": 6.0, "rev-vdW-DF2": 6.0, "HSE06+D3(BJ)": 6.0}, "bulk_metal_cohesive_energy_eV": {"r²SCAN+rVV10": 8.35, "PBEsol": 9.14, "rev-vdW-DF2": 8.73}, "clean_slab_in_r²SCAN+rVV10": {"band_edges_from_the_vacuum_on_a_2x2_mesh_through_Gamma_eV": [-8.25, -6.91]}, "other_runs": "Those of the lone adatom, the clean slab and the other references are in this pair's record of two atoms, and each smaller cluster's in its own.", "notes_on_the_results": {"doubts": ["Under the lone adatom, a slab atom over 4.5 Å away moved by 0.5 Å, so its energy may include a change of the surface itself.", "The lone adatom lies 1.2 Å below the slab's highest atom but H, and so in the surface or a hollow of it.", "An atom of the flat cluster of 2 lies 1.0 Å below the slab's highest atom but H, and so in the surface or a hollow of it.", "Under the heaped cluster of 2, a slab atom over 4.5 Å away moved by 0.5 Å, so its energy may include a change of the surface itself.", "An atom of the heaped cluster of 2 lies 2.7 Å below the slab's highest atom but H, and so in the surface or a hollow of it.", "Under the flat cluster, a slab atom over 4.5 Å away moved by 0.7 Å, so its energy may include a change of the surface itself.", "An atom of the flat cluster lies 0.9 Å below the slab's highest atom but H, and so in the surface or a hollow of it.", "Under the heaped cluster, a slab atom over 4.5 Å away moved by 0.6 Å, so its energy may include a change of the surface itself.", "An atom of the heaped cluster lies 1.5 Å below the slab's highest atom but H, and so in the surface or a hollow of it.", "In r²SCAN+rVV10 the lone adatom has sunk into the surface, while 1 of the 3 atoms of the cluster that the energies use lies over 1.5 Å higher. So its bindings against lone adatoms include the cost of bringing those up, and don't say how atoms bind when they meet on top of the surface.", "With 1, 2 and 3 W a reacted structure lies lower in r²SCAN+rVV10, so the intact ones that the energies use are only metastable.", "The program questioned the state or energy of the lone adatom in HSE06+D3(BJ) (dispersion_reference_change), the flat cluster of 2 in HSE06+D3(BJ) (dispersion_reference_change), the heaped cluster of 2 in HSE06+D3(BJ) (dispersion_reference_change) and the clean slab in HSE06+D3(BJ) (dispersion_reference_change)."]}, "run_times": ["relaxations with a learned potential, and not DFT, 4 runs (131 atoms): 1 to 27 s each on one shared H100.", "search for a cluster's structures on the learned potential PET-MAD-S v1.6.0 (131 atoms): 2,119 s on 8 vCPUs (AMD EPYC).", "search for a cluster's structures on the learned potential PET-OMat-S v1.0.0 (131 atoms): 868 s on 8 vCPUs (AMD EPYC).", "r²SCAN+rVV10 points of a first look at a cluster, in the DFT code, 10 runs (131 atoms): 498 to 1,246 s each on 8 vCPUs (AMD EPYC, AMD EPYC 9755, Intel Xeon).", "r²SCAN+rVV10 points of a first look at a cluster (first steps chosen on PET-MAD-S v1.6.0, corrected to them), in the DFT code, 11 runs (131 atoms): 520 to 845 s each on 8 vCPUs (AMD EPYC, AMD EPYC 9755, Intel Xeon).", "r²SCAN+rVV10 points of a first look at a cluster (first steps chosen on PET-OMat-S v1.0.0, corrected to them), in the DFT code, 6 runs (131 atoms): 539 to 970 s each on 8 vCPUs (AMD EPYC, AMD EPYC 9755, Intel Xeon).", "r²SCAN+rVV10 points that relax a cluster (first steps chosen on PET-MAD-S v1.6.0, corrected to them), in the DFT code, 4 runs (131 atoms): 599 to 2,696 s each on 8 vCPUs (AMD EPYC, Intel Xeon).", "r²SCAN+rVV10 points that relax a cluster (first steps chosen on PET-OMat-S v1.0.0, corrected to them), in the DFT code, 3 runs (131 atoms): 2,770 to 5,008 s each on 8 vCPUs (AMD EPYC, Intel Xeon).", "r²SCAN+rVV10 points that relax a cluster, in the DFT code, 2 runs (131 atoms): 1,045 to 2,384 s each on 8 vCPUs (Intel Xeon).", "r²SCAN+rVV10 points that relax a cluster, with the search for lower states, in the DFT code, 2 runs (131 atoms): 1,533 to 2,117 s each on 16 vCPUs (AMD EPYC).", "r²SCAN+rVV10 points that relax a cluster, with the search for lower states (first steps chosen on PET-MAD-S v1.6.0, corrected to them), in the DFT code (131 atoms): 1,784 s on 16 vCPUs (AMD EPYC).", "search for a cluster's structures at the lone adatom's depth, on the learned potential PET-MAD-S v1.6.0, 2 runs (131 atoms): 400 to 556 s each on 16 vCPUs (AMD EPYC).", "search for a cluster's structures at the lone adatom's depth, on the learned potential PET-OMat-S v1.0.0, 2 runs (131 atoms): 232 to 364 s each on 16 vCPUs (AMD EPYC).", "r²SCAN+rVV10 points of a first look at a cluster (first steps chosen on PET-MAD-S v1.6.0, corrected to them), in the DFT code, 4 runs (131 atoms): 32 to 41 s each on one H100.", "r²SCAN+rVV10 points of a first look at a cluster (first steps chosen on PET-OMat-S v1.0.0, corrected to them), in the DFT code, 3 runs (131 atoms): 34 to 39 s each on one H100.", "r²SCAN+rVV10 points that relax a cluster (first steps chosen on PET-MAD-S v1.6.0, corrected to them), in the DFT code (131 atoms): 84 s on one H100.", "r²SCAN+rVV10 points that relax a cluster, with the search for lower states (first steps chosen on PET-MAD-S v1.6.0, corrected to them), in the DFT code (131 atoms): 131 s on one H100.", "PBEsol points that relax a cluster, with the search for lower states, in the DFT code, 2 runs (131 atoms): 1,084 to 1,151 s each on 16 vCPUs (AMD EPYC, Intel Xeon).", "rev-vdW-DF2 points that relax a cluster, with the search for lower states, in the DFT code, 2 runs (131 atoms): 593 to 1,033 s each on 16 vCPUs (AMD EPYC, Intel Xeon).", "r²SCAN+rVV10 single points of a cluster lifted off its slab, with the search for lower states, in the DFT code, 2 runs (3 atoms): 167 to 432 s each on 8 vCPUs (AMD EPYC, Intel Xeon).", "r²SCAN+rVV10 points that relax a cluster, with the search for lower states, in the DFT code (131 atoms): 68 s on one H100.", "PBEsol points that relax a cluster, with the search for lower states, in the DFT code (131 atoms): 83 s on one H100.", "rev-vdW-DF2 points that relax a cluster, with the search for lower states, in the DFT code (131 atoms): 83 s on one H100.", "r²SCAN+rVV10 single points of a cluster lifted off its slab, with the search for lower states, in the DFT code (3 atoms): 16 s on one H100."]}